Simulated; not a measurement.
{"material": "amorphous SiO₂/largely crystalline HfO₂ with an oxide layer of 50% In and 50% La, at 10.9×10¹⁴ cations/cm²", "family": "thinner and thicker dipole layers between amorphous silica and largely crystalline hafnia", "design": {"dopant": "In", "codopant": "La", "share": 50, "cations": 12}, "added_cations_1e14_per_cm2": {"In": 5.44, "La": 5.44}, "method": "Learned potentials made this structure. NEP89 quenched the two films, and PET-MAD relaxed them, and then, with every mass set to 25 u, melted the middle of the stack at 5000 K, held it at 3200 K for 4.5 ps, cooled it to 1400 K in 9 ps and then to 100 K, and relaxed it. r²SCAN at 500 eV (PAW, Γ point, dipole correction) then relaxed it for up to 12 steps, towards 0.12 eV/Å. Atoms tagged 0 stayed where the potentials put them, and those tagged 2 moved as one body. The undoped stacks' and crystalline oxides' values were calculated beforehand in the DFT code, with the same PAW files. A threshold shift is the vacuum step of a blank, which is the same stack with a layer of HfO₂, less this stack's. The blank's layer has as many cations as this one. What HSE06 adds to the blank is taken from a blank with eight. No cell was tested for whether bonds still join the silica to the hafnia.", "check_against_measurements": "At this dose the method failed its check. With La, Al and Y, mean shifts from the blank were 0.37 V off, where predicting no shift gives 0.29, though the three came out in the measured order. From the stack with no layer, which wasn't the check's zero, they were 0.20 V off. The measured values were interpolated or scaled from other doses, and the other elements and quantities are unchecked at this one. No measured shift was compared for In. Measured with La alone, in other stacks: −55 mV for each 10¹⁴/cm² (Suarez-Segovia et al., IEEE Electron Device Letters), and −0.35 V from a cap of unknown dose (Sato et al., VLSI Symposium 2008).", "limits": "There is no silicon channel, gate metal or fixed charge, and the layer was put at the interface by hand. The potentials have no explicit long-range electrostatics. PET-MAD's energies favour large dipoles more than r²SCAN's do, so it probably exaggerates differences between layers. The slab's free faces can set its gap. The melt's height is fixed by an assumed volume for each oxide, which the added thickness mostly repeats.", "note": "This is one small glass. Its step scatters from glass to glass by 0.6 to 1.2 V, depending on the layer, so only the mean of many is a prediction. A state's shares are as the DFT code divides it among the atoms, and another division would give other shares.", "zero_of_the_shifts": "The blank only adds HfO₂ to HfO₂, which should shift nothing, yet its vacuum step lies 0.41 ± 0.05 V from that of the stack with no layer, for an unknown cause. So the zero of these shifts is unsure by about that much, and those from the blank were mostly more negative than the measured ones.", "threshold_shift_of_all_cells_V": {"mean": -0.712, "standard_error": 0.066, "cells": 126, "mean_from_the_stack_with_no_layer": -0.309}, "r2SCAN": {"vacuum_step_hafnia_less_silica_eV": -1.077, "slab_gap_eV": 3.142, "highest_filled_state_shares": {"Si": 0.01, "O": 0.95, "Hf": 0.01, "In": 0.02, "La": 0.02}, "lowest_empty_state_shares": {"Si": 0.05, "O": 0.56, "Hf": 0.02, "In": 0.33, "La": 0.04}, "threshold_shift_V": -0.288, "largest_force_left_eV_per_angstrom": 0.139, "dopants": {"In": {"effective_coordination_number": 4.44, "oxygen_bond_angstrom": 2.113, "share_of_its_oxygens_on_Si": 0.3, "share_of_its_oxygens_on_Hf": 0.57}, "La": {"effective_coordination_number": 5.58, "oxygen_bond_angstrom": 2.431, "share_of_its_oxygens_on_Si": 0.28, "share_of_its_oxygens_on_Hf": 0.69}}, "Si_O_Si_bridges": 42, "oxygens_on_one_Si": 12, "O_O_bonds": 0}, "structure_from_the_learned_potentials": {"cell_angstrom": [10.5, 10.5, 31.0], "elements": "Si O O O O Si Si O O O Si O Si O O Si Si O Si Si O O O O O O O Si O O Si O O O O O O O Si O Si Si O O Si O Si O O O O Si O O O O Si O O O Si O O Si O O Si O O Si Si Si O O O O Hf O O Hf Hf O O O O O Hf O O O O O Hf O O O Hf O O O O O O Hf O O Hf Hf Hf O O O O O Hf O O Hf Hf Hf O O Hf O O Hf O O O O Hf Hf O O Hf O Hf O Hf Hf O Hf Hf O O O In O O O O In La In O In O La O In La La In O O O O O O O La O O La", "tags": "111110100100100011010101010011010011110010011010100100100001111001011011112111211211121112121122212211112122121221111112222221212122112222122222111111111111111111111111111111", "positions_angstrom": [[6.982, 10.454, 15.884], [7.525, 9.132, 12.489], [0.359, 7.928, 11.259], [1.124, 4.702, 15.922], [7.114, 0.608, 17.364], [1.683, 9.349, 6.076], [9.087, 7.06, 9.745], [3.358, 4.165, 8.672], [4.925, 0.256, 5.834], [8.419, 8.493, 10.099], [9.61, 0.079, 6.261], [5.833, 0.377, 8.301], [4.031, 10.006, 15.816], [0.012, 7.313, 8.953], [5.95, 8.423, 5.505], [5.747, 9.278, 8.571], [7.898, 2.085, 10.156], [3.18, 0.679, 16.576], [7.364, 8.308, 6.349], [2.883, 1.928, 11.521], [2.105, 6.207, 7.92], [1.936, 5.916, 12.889], [8.967, 1.576, 6.083], [8.084, 0.72, 14.946], [4.511, 8.769, 7.625], [5.393, 8.75, 10.032], [7.072, 8.589, 7.932], [4.584, 9.181, 6.031], [7.525, 0.543, 10.549], [1.648, 9.706, 12.454], [1.116, 0.447, 8.382], [3.693, 6.573, 10.002], [8.209, 4.13, 6.773], [3.106, 8.949, 5.353], [10.027, 1.825, 13.55], [3.023, 3.444, 12.173], [6.768, 3.179, 10.518], [3.64, 0.788, 12.41], [8.014, 2.541, 7.005], [8.266, 6.064, 8.673], [8.236, 9.713, 11.198], [0.682, 6.831, 7.548], [0.907, 7.991, 6.47], [9.749, 10.273, 11.52], [3.21, 9.731, 12.78], [1.533, 2.036, 8.366], [9.256, 1.857, 15.016], [8.243, 2.182, 8.577], [1.66, 4.991, 10.408], [2.145, 10.183, 7.388], [6.48, 2.259, 6.597], [0.636, 9.507, 11.197], [10.131, 0.107, 7.818], [10.202, 5.732, 6.892], [9.243, 2.52, 11.01], [7.892, 6.78, 6.18], [8.597, 5.654, 7.123], [3.987, 2.076, 7.406], [8.492, 9.428, 5.941], [8.914, 6.077, 11.106], [1.871, 4.594, 11.973], [3.939, 8.459, 12.067], [6.827, 4.848, 13.424], [5.31, 1.259, 7.038], [0.48, 10.253, 5.382], [3.486, 1.924, 10.038], [3.064, 2.584, 8.605], [1.252, 10.163, 9.823], [5.819, 6.643, 11.571], [2.675, 5.5, 9.24], [4.686, 7.553, 10.885], [10.392, 2.422, 12.11], [10.012, 5.414, 17.985], [8.967, 6.928, 20.325], [1.97, 9.315, 23.833], [8.362, 3.121, 18.771], [2.698, 8.005, 18.351], [10.465, 1.579, 16.078], [8.968, 9.315, 23.832], [5.788, 4.594, 15.102], [1.626, 5.074, 17.97], [3.72, 8.988, 25.646], [3.327, 9.904, 19.211], [2.202, 2.904, 17.615], [10.127, 2.689, 21.158], [1.965, 1.342, 23.631], [1.779, 6.64, 21.523], [0.52, 5.063, 22.004], [3.625, 5.673, 21.836], [5.469, 4.063, 23.832], [7.124, 2.255, 21.418], [8.97, 4.067, 23.835], [4.721, 9.049, 20.772], [3.336, 6.031, 17.483], [3.718, 1.296, 25.586], [0.218, 6.548, 25.596], [3.72, 10.428, 24.115], [5.863, 0.035, 20.156], [7.219, 6.547, 25.591], [1.97, 4.066, 23.83], [0.159, 0.178, 22.047], [7.884, 9.871, 21.828], [2.801, 8.401, 21.311], [5.532, 6.005, 21.095], [0.222, 3.737, 25.645], [3.929, 0.098, 21.944], [5.469, 7.842, 25.222], [0.218, 10.43, 24.116], [8.739, 7.999, 21.919], [7.218, 3.737, 25.647], [1.656, 6.58, 19.508], [0.218, 8.99, 25.645], [8.967, 1.343, 23.635], [3.608, 2.895, 21.692], [3.247, 1.391, 18.555], [0.252, 8.117, 21.754], [1.459, 4.019, 19.717], [5.163, 1.709, 21.423], [8.85, 1.192, 21.507], [8.968, 7.843, 25.222], [8.97, 6.594, 23.637], [3.72, 6.546, 25.594], [5.468, 2.591, 25.221], [5.466, 1.342, 23.635], [0.218, 1.296, 25.588], [1.638, 3.163, 21.426], [7.217, 8.988, 25.646], [0.408, 3.977, 12.432], [5.467, 6.59, 23.638], [9.231, 0.456, 19.653], [8.969, 2.591, 25.221], [1.968, 7.844, 25.225], [4.809, 2.258, 19.354], [7.149, 5.288, 22.029], [0.219, 5.182, 24.122], [5.47, 9.313, 23.829], [3.72, 5.18, 24.12], [7.22, 1.295, 25.592], [1.485, 9.868, 20.798], [7.22, 5.178, 24.12], [1.968, 6.594, 23.64], [1.969, 2.591, 25.217], [7.22, 10.429, 24.118], [3.719, 3.737, 25.645], [3.986, 8.663, 16.739], [4.517, 7.501, 19.432], [9.384, 5.121, 15.927], [3.338, 9.516, 14.391], [7.089, 8.839, 15.782], [9.386, 6.55, 14.351], [0.88, 9.091, 19.087], [10.381, 6.524, 12.623], [2.272, 2.743, 15.321], [7.518, 10.025, 19.044], [1.785, 1.359, 20.023], [6.392, 3.274, 18.318], [5.487, 3.287, 16.559], [7.123, 7.436, 13.907], [7.317, 5.596, 16.244], [10.009, 7.532, 18.486], [10.281, 2.033, 18.376], [8.797, 4.62, 20.522], [7.044, 4.954, 11.407], [6.288, 7.837, 21.304], [1.225, 7.39, 17.049], [5.189, 6.557, 15.187], [8.046, 8.229, 18.253], [5.424, 0.2, 15.378], [6.23, 5.152, 19.416], [1.265, 1.741, 11.551], [6.085, 7.091, 17.479], [3.764, 4.362, 14.758], [8.626, 3.3, 15.313], [2.851, 6.52, 15.172]]}, "structure_after_r2SCAN": {"cell_angstrom": [10.5, 10.5, 31.0], "elements": "Si O O O O Si Si O O O Si O Si O O Si Si O Si Si O O O O O O O Si O O Si O O O O O O O Si O Si Si O O Si O Si O O O O Si O O O O Si O O O Si O O Si O O Si O O Si Si Si O O O O Hf O O Hf Hf O O O O O Hf O O O O O Hf O O O Hf O O O O O O Hf O O Hf Hf Hf O O O O O Hf O O Hf Hf Hf O O Hf O O Hf O O O O Hf Hf O O Hf O Hf O Hf Hf O Hf Hf O O O In O O O O In La In O In O La O In La La In O O O O O O O La O O La", "tags": "111110100100100011010101010011010011110010011010100100100001111001011011112111211211121112121122212211112122121221111112222221212122112222122222111111111111111111111111111111", "positions_angstrom": [[7.184, 10.402, 15.813], [7.531, 9.24, 12.446], [0.39, 7.925, 11.283], [1.542, 4.872, 15.885], [6.903, 0.3, 17.356], [1.683, 9.349, 6.076], [9.091, 7.067, 9.749], [3.358, 4.165, 8.672], [4.925, 0.256, 5.834], [8.429, 8.506, 10.082], [9.61, 0.079, 6.261], [5.833, 0.377, 8.301], [4.33, 10.116, 15.648], [0.012, 7.313, 8.953], [5.95, 8.423, 5.505], [5.747, 9.278, 8.571], [7.913, 2.11, 10.151], [3.587, 0.836, 16.429], [7.364, 8.308, 6.349], [2.906, 1.934, 11.49], [2.105, 6.207, 7.92], [2.024, 5.909, 12.887], [8.967, 1.576, 6.083], [8.402, 0.787, 15.205], [4.511, 8.769, 7.625], [5.411, 8.738, 10.028], [7.072, 8.589, 7.932], [4.584, 9.181, 6.031], [7.552, 0.57, 10.511], [1.68, 9.739, 12.447], [1.116, 0.447, 8.382], [3.704, 6.567, 9.987], [8.209, 4.13, 6.773], [3.106, 8.949, 5.353], [10.006, 1.764, 13.418], [3.057, 3.43, 12.181], [6.766, 3.181, 10.52], [3.681, 0.795, 12.352], [8.014, 2.541, 7.005], [8.266, 6.064, 8.673], [8.271, 9.754, 11.152], [0.682, 6.831, 7.548], [0.907, 7.991, 6.47], [9.788, 10.286, 11.458], [3.251, 9.749, 12.737], [1.533, 2.036, 8.366], [9.545, 1.925, 14.982], [8.243, 2.182, 8.577], [1.673, 4.986, 10.412], [2.145, 10.183, 7.388], [6.48, 2.259, 6.597], [0.671, 9.502, 11.191], [10.131, 0.107, 7.818], [10.202, 5.732, 6.892], [9.276, 2.581, 10.947], [7.892, 6.78, 6.18], [8.597, 5.654, 7.123], [3.987, 2.076, 7.406], [8.492, 9.428, 5.941], [8.934, 6.119, 11.127], [1.92, 4.594, 11.978], [3.935, 8.444, 12.035], [7.05, 4.862, 13.406], [5.31, 1.259, 7.038], [0.48, 10.253, 5.382], [3.526, 1.929, 10.018], [3.064, 2.584, 8.605], [1.289, 10.145, 9.807], [5.832, 6.624, 11.558], [2.675, 5.5, 9.24], [4.701, 7.538, 10.871], [10.422, 2.446, 12.05], [10.51, 5.523, 17.966], [9.53, 7.112, 20.181], [2.504, 9.503, 23.674], [8.804, 3.258, 18.471], [3.169, 8.264, 18.252], [10.889, 1.732, 15.884], [9.502, 9.503, 23.672], [6.024, 4.626, 15.088], [2.142, 5.219, 17.936], [4.254, 9.177, 25.486], [3.931, 10.157, 19.053], [2.591, 3.072, 17.586], [10.685, 2.88, 20.738], [2.5, 1.531, 23.472], [2.316, 6.734, 21.335], [0.999, 5.236, 21.863], [4.166, 5.864, 21.728], [6.003, 4.252, 23.672], [7.713, 2.489, 21.324], [9.504, 4.255, 23.676], [5.227, 9.255, 20.612], [3.763, 6.191, 17.362], [4.253, 1.484, 25.426], [0.752, 6.736, 25.437], [4.255, 10.616, 23.956], [6.416, 0.266, 20.184], [7.754, 6.735, 25.432], [2.504, 4.255, 23.671], [0.728, 0.435, 21.878], [8.522, 10.037, 21.602], [3.342, 8.514, 21.087], [6.058, 6.218, 21.008], [0.756, 3.925, 25.486], [4.353, 0.272, 21.782], [6.003, 8.031, 25.062], [0.752, 10.618, 23.957], [9.385, 8.182, 21.776], [7.752, 3.926, 25.488], [2.026, 6.846, 19.329], [0.752, 9.179, 25.485], [9.501, 1.532, 23.476], [4.196, 3.076, 21.7], [3.872, 1.638, 18.385], [0.845, 8.312, 21.67], [2.485, 4.415, 19.797], [5.744, 1.929, 21.3], [9.422, 1.399, 21.324], [9.502, 8.031, 25.063], [9.504, 6.783, 23.478], [4.255, 6.735, 25.434], [6.003, 2.78, 25.062], [6.001, 1.53, 23.476], [0.753, 1.485, 25.429], [2.26, 3.306, 21.321], [7.751, 9.176, 25.487], [0.451, 3.986, 12.427], [6.001, 6.778, 23.479], [9.65, 0.638, 19.443], [9.503, 2.78, 25.062], [2.502, 8.032, 25.066], [5.371, 2.517, 19.284], [7.684, 5.501, 21.889], [0.754, 5.37, 23.963], [6.004, 9.502, 23.67], [4.254, 5.369, 23.961], [7.754, 1.484, 25.433], [2.152, 10.128, 20.737], [7.754, 5.367, 23.96], [2.502, 6.783, 23.481], [2.503, 2.78, 25.058], [7.754, 10.618, 23.959], [4.253, 3.926, 25.486], [4.366, 8.792, 16.585], [5.014, 7.718, 19.234], [9.689, 5.142, 16.02], [3.465, 9.574, 14.336], [7.421, 8.812, 15.614], [9.53, 6.544, 14.409], [1.462, 9.393, 19.019], [10.472, 6.49, 12.644], [2.673, 2.911, 15.256], [7.966, 10.11, 18.976], [2.444, 1.613, 19.921], [6.836, 3.626, 18.047], [5.566, 3.231, 16.498], [7.334, 7.455, 13.749], [7.516, 5.337, 16.493], [10.567, 7.759, 18.385], [10.769, 2.144, 18.224], [9.223, 4.777, 20.292], [7.089, 4.954, 11.383], [6.776, 8.054, 21.126], [1.683, 7.685, 16.901], [5.59, 6.61, 15.165], [8.603, 8.396, 18.055], [5.732, 0.154, 15.044], [6.736, 5.364, 19.334], [1.291, 1.77, 11.468], [6.532, 7.271, 17.389], [4.083, 4.523, 14.583], [8.951, 3.387, 15.255], [3.156, 6.701, 15.108]]}, "run_times": ["melt and quench of 2 cells with the learned potential PET-MAD, 64 runs (174 atoms): 2,218 to 4,965 s each on 4 vCPUs (AMD EPYC, Intel Xeon).", "r²SCAN relaxation, 128 runs (174 atoms): 149 to 1,180 s each on 16 vCPUs (AMD EPYC, Intel Xeon).", "HSE06 single point, 4 runs (174 atoms): 470 to 795 s each on 16 vCPUs (AMD EPYC, Intel Xeon)."]}